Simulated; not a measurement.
{"formula": "Rb2Fe2I7", "space_group": "Cm", "property": "orbital make-up of the electronic states", "method": {"name": "r²SCAN+U+rVV10 (U = 2.5 eV on Fe), with Löwdin's projections of the states", "program": "our DFT code", "known_error": "In our tests on eleven compounds of Cr to Ni, VASP's U, which acts on other orbitals than our DFT code's, gave the d states 1 to 9 points more of the valence edge, in one made the lowest empty state another band's, and moved the d states' centre up by up to 0.4 eV and the anion's p down by up to 0.6 in the five where those were compared, while another choice of orbitals often changes a share by 10 to 60% of itself."}, "notes": ["Our DFT code projects the states on free atoms' orbitals, made orthogonal by Löwdin's method, and our own script averages over energy, so counts and shares are approximate.", "A shell's centre is the mean energy of the middle 80% of its filled states, over all its element's atoms, and its marks are the means around their 10% and 90% points. Its count includes its share of the bonds, so a formally empty shell has one too.", "Energies are from the valence-band top, and states are counted down to −12 eV, or −17 for Rb 4p and I 5p. A shell may have gaps between its marks, so its centre is a mean and needn't be a level. Weight in a distant band can pull a mark far out, and the centre too.", "The U lowers the filled states of the shell that it acts on and raises the empty ones, so these figures depend on its size.", "The shares of the highest filled and the lowest empty state are means over any states that are degenerate with them. Those within 0.3 eV can differ, since a flatter band nearby can outweigh that state.", "The rest of the states lies in shells that aren't named, such as most elements' outer s, or in no orbital, as between the atoms. Most metals' empty p shells aren't projected on, so their neighbours' counts and shares take in part of that weight.", "These states are calculated without spin–orbit coupling, which would split I 5p and Rb 4p.", "The remaining notes are on the crystal's structure and ground state.", "In our tests on five chlorides and bromides, the gap in r²SCAN with a U was up to 1.5 eV too narrow.", "With spin–orbit coupling a gap in r²SCAN+U+rVV10 is usually too narrow, so it needn't be nearer the real one than the gap without.", "r²SCAN+U+rVV10 can choose the wrong magnetic order, or give one to a crystal that really has none.", "With a U, an order of the d orbitals can distort a crystal far more than it really does."], "caution": "The crystal's structure or ground state is in some doubt; see the notes after the results.", "structure": {"cell": {"a": 12.296, "b": 12.911, "c": 7.056, "beta": 116.75}, "sites": [["Rb", "4b", 0, 0.2187, 0], ["Fe", "2a", 0.2025, 0, 0.8171], ["Fe", "2a", 0.7274, 0, 0.0491], ["I", "2a", 0.2273, 0, 0.1992], ["I", "2a", 0.492, 0, 0.8684], ["I", "2a", 0.7919, 0, 0.7511], ["I", "4b", 0.1705, 0.183, 0.6528], ["I", "4b", 0.3055, 0.3361, 0.2728]], "relaxed_in": "r²SCAN+U+rVV10 (U = 2.5 eV on Fe)", "starting_structure": "a calculated one from the Alexandria database"}, "values": {"filled_shells": {"Rb 4p": {"electrons_per_atom": 6.0, "centre_eV": -9.94, "lower_mark_eV": -10.0, "upper_mark_eV": -9.9}, "Fe 3d": {"electrons_per_atom": 6.2, "centre_eV": -4.49, "lower_mark_eV": -6.1, "upper_mark_eV": -0.9}, "I 5p": {"electrons_per_atom": 5.5, "centre_eV": -1.26, "lower_mark_eV": -2.7, "upper_mark_eV": -0.3}}, "shares_within_0.3_eV_of_the_valence_band_top_percent": {"I 5p": 85, "Fe 3d": 12, "the rest": 2}, "shares_within_0.3_eV_of_the_conduction_band_bottom_percent": {"Fe 3d": 66, "I 5p": 30, "the rest": 4}, "shares_of_the_highest_filled_state_percent": {"I 5p": 87, "Fe 3d": 11, "the rest": 2}, "shares_of_the_lowest_empty_state_percent": {"Fe 3d": 64, "I 5p": 32, "the rest": 4}}, "ground_state": {"method": "r²SCAN+U+rVV10", "program": "our DFT code", "energy_above_hull_meV_per_atom": 76, "magnetic_order": "antiferromagnetic"}, "notes_on_the_results": {"notes": ["The highest energy at which Rb 4p holds most of the states is −9.85 eV, and the next band begins 3.65 eV above that.", "The remaining notes are on the crystal's structure and ground state.", "The crystal's relaxation moved far from the starting structure.", "The crystal's relaxation began in space group C2/m with 11 atoms in the primitive cell, and didn't keep that symmetry.", "The electrons with a U may settle in several states, and this is the lowest that a search found in this cell.", "The ground state's band edges weren't searched for again with spin–orbit coupling, so its gap with that may be too wide."]}, "run_times": {"this_property": ["Our DFT code, r²SCAN+U+rVV10 single point with density of states (22 atoms, 3×3×3 k-mesh, 245-point k-mesh for the density of states, spin-polarised): 9.6 min on 16 vCPUs (Intel Xeon)."]}}